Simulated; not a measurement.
{"formula": "NaSmP2S6", "space_group": "P2_1/c", "property": "relaxed structure and ground state", "method": {"name": "rev-vdW-DF2", "program": "VASP 6.6.1", "in_general": "The crystal is relaxed with density functional theory in VASP, a plane-wave PAW code, using rev-vdW-DF2, a nonlocal van der Waals functional, with spin. DFT starts from a learned potential's guess (PET-MAD or PET-OMat) where that lies near the starting structure, and from the starting structure too where the guess goes far. A few collinear magnetic orders are tried wherever a moment survives, and the relaxation keeps the starting symmetry unless such an order lowers it. All this is at 0 K, for perfectly ordered crystals, without zero-point energy, spin–orbit coupling or a Hubbard U. VASP gives the energies, forces and stresses, and our own optimiser moves the atoms and the cell, with the stress corrected for the finite cutoff.", "caveats": ["Sm's empty 4f level may really lie below the conduction band, and narrow the gap.", "Holding 4f in the core can leave false steps in formation energy against La and Lu, which keep it in the valence. We haven't measured them in rev-vdW-DF2. A frozen 4f shell overstates the lanthanides' contraction. In our r²SCAN tests against measured cells, insulators' volumes were typically 2% too large with Pr or Nd and 1 to 2% too small with Dy to Tm, against 0.5% too large with Y, La or Lu.", "Our PAW files hold the 4f electrons of Sm in the core, as those of a trivalent ion, so its 4f moments and levels are left out unless a method treats that shell by name."]}, "notes": ["Sm is calculated as trivalent, with its 4f electrons held in the core, so their moment and levels are left out."], "structure": {"cell": {"a": 11.584, "b": 7.309, "c": 11.032, "beta": 111.57}, "sites": [["Na", "4e", 0.1433, 0.1096, 0.378], ["Sm", "4e", 0.346, 0.6109, 0.5892], ["P", "4e", 0.1898, 0.6155, 0.245], ["P", "4e", 0.3233, 0.1046, 0.7484], ["S", "4e", 0.0838, 0.5047, 0.3348], ["S", "4e", 0.1168, 0.7004, 0.0569], ["S", "4e", 0.2139, 0.2011, 0.1295], ["S", "4e", 0.3056, 0.6828, 0.8518], ["S", "4e", 0.4073, 0.1902, 0.9378], ["S", "4e", 0.4502, 0.5211, 0.1847]], "relaxed_in": "rev-vdW-DF2", "starting_structure": "a measured one from the Crystallography Open Database", "before_relaxation": {"space_group": "P2_1/c", "cell": {"a": 11.579, "b": 7.299, "c": 11.072, "beta": 111.3}, "sites": [["Na", "4e", 0.1397, 0.109, 0.3791], ["Sm", "4e", 0.3461, 0.6099, 0.5906], ["P", "4e", 0.1927, 0.6145, 0.2493], ["P", "4e", 0.3232, 0.1036, 0.7495], ["S", "4e", 0.0879, 0.5068, 0.3385], ["S", "4e", 0.1191, 0.7004, 0.0651], ["S", "4e", 0.216, 0.2029, 0.1333], ["S", "4e", 0.307, 0.6853, 0.8547], ["S", "4e", 0.407, 0.1877, 0.9356], ["S", "4e", 0.4491, 0.5197, 0.1857]]}}, "values": {"volume_Å3_per_atom": 21.72, "density_g_per_cm3": 3.27, "formation_energy_eV_per_atom": -0.982, "band_gap_eV": 2.71, "least_direct_gap_eV": 2.77, "magnetic_order_without_4f_moments": "none"}, "measured": ["Measured at an unlisted temperature: a = 11.579 Å, b = 7.299 Å, c = 11.072 Å and β = 111.30° (Goh et al., Journal of Solid State Chemistry 160, 195, 2001; COD 1526110). The relaxed volume is 0.4% smaller. In the measured cell, the relaxed fractional coordinates put every atom within 0.09 Å of its measured place."], "notes_on_the_results": {"notes": ["Relaxed NaSmP₂S₆: space group P2_1/c, 40 atoms in the primitive cell, 21.72 Å³ per atom, 3.27 g/cm³", "Neighbours: Na has 8 S at 2.91 to 3.41 Å [1 more S at 4.02 Å]. Sm has 9 S at 2.87 to 3.38 Å. P1 and P2 have 3 S at 2.01 to 2.06 Å and 1 P at 2.22 Å. S1 has 1 P at 2.01 Å, 2 Na at 2.91 and 2.97 Å and 1 Sm at 3.38 Å. S2 and S3 have 1 P at 2.03 Å, 1 Sm at 2.87 to 2.90 Å and 2 Na at 2.94 to 3.41 Å. S4 and S5 have 1 P at 2.05 Å, 2 Sm at 2.91 to 3.14 Å and 1 Na at 2.93 to 3.23 Å. S6 has 1 P at 2.06 Å and 2 Sm at 2.90 and 2.98 Å. The shortest Sm–P distance is 3.54 Å and Na–P 3.59 Å.", "Formation energy: −0.982 eV per atom, from bcc Na (space group Im-3m), rhombohedral Sm (space group R-3m), black P (space group Cmce; measured enthalpies usually start from red P or else from white P, which lies higher) and orthorhombic S₈ (space group Fddd).", "Holding 4f in the core can leave false steps in formation energy against La and Lu, which keep it in the valence. We haven't measured them in rev-vdW-DF2. A frozen 4f shell overstates the lanthanides' contraction. In our r²SCAN tests against measured cells, insulators' volumes were typically 2% too large with Pr or Nd and 1 to 2% too small with Dy to Tm, against 0.5% too large with Y, La or Lu. Sm's empty 4f level may really lie below the conduction band, and narrow the gap.", "Magnetism: no moments survive from a start with parallel spins. Sm's 4f moment is left out, since its 4f electrons are held in the core.", "Band gap (rev-vdW-DF2): 2.71 eV, indirect, from a point near k = (0.38, 0.25, −0.38) to a point near k = (0.03, 0, −0.39). At their nearest, the two edges' k-points lie 0.29 Å⁻¹ apart. The least direct gap is 2.77 eV, at Γ. Here k is in the reciprocal axes of the conventional cell."]}, "run_times": {"this_calculation": ["The learned potential PET-OMat, first guess at the structure, which DFT may not use (40 atoms): 16 s on 4 vCPUs (AMD EPYC).", "VASP, rev-vdW-DF2 single point, 2 runs (40 atoms): 2.3 min (9 k-points, spin-polarised, light settings) and 2.9 min (24 k-points) on 32 vCPUs (Intel Xeon).", "The learned potential PET-OMat, finite-difference Hessian to precondition DFT's relaxation (40 atoms): 12 s on 4 vCPUs (AMD EPYC).", "VASP, rev-vdW-DF2 relaxation (40 atoms, 9 k-points, 4 steps): 5.5 min on 32 vCPUs (Intel Xeon).", "VASP, rev-vdW-DF2 single point with band energies (40 atoms, 12 k-points, bands at 102 k-points): 13 min on 32 vCPUs (Intel Xeon).", "Together these used 13 vCPU-hours."]}}